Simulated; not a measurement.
{"material": "amorphous SiO₂/largely crystalline HfO₂ with an oxide layer of 50% W and 50% Yb, at 10.9×10¹⁴ cations/cm²", "family": "thinner and thicker dipole layers between amorphous silica and largely crystalline hafnia", "design": {"dopant": "Yb", "codopant": "W", "share": 50, "cations": 12}, "added_cations_1e14_per_cm2": {"W": 5.44, "Yb": 5.44}, "method": "Learned potentials made this structure. NEP89 quenched the two films, and PET-MAD relaxed them, and then, with every mass set to 25 u, melted the middle of the stack at 5000 K, held it at 3200 K for 4.5 ps, cooled it to 1400 K in 9 ps and then to 100 K, and relaxed it. r²SCAN in VASP at 420 eV (PAW, Γ point, dipole correction) then relaxed it for up to 12 steps, towards 0.12 eV/Å. Atoms tagged 0 stayed where the potentials put them, and those tagged 2 moved as one body. A threshold shift is the vacuum step of a blank, which is the same stack with a layer of HfO₂, less this stack's. The learned potential is poor for open 4f shells, so it melted Lu in place of Yb, and only the DFT relaxation tells the two apart. There Yb is trivalent, with its 4f electrons held in the core, so their levels are left out of the gap. Our DFT code has no PAW file of Eu, Gd or Yb with 4f in the core, so VASP calculated these cells. The undoped ones are our DFT code's. The blank's layer has as many cations as this one. What HSE06 adds to the blank is taken from a blank with eight. No cell was tested for whether bonds still join the silica to the hafnia.", "check_against_measurements": "At this dose the method failed its check. With La, Al and Y, mean shifts from the blank were 0.37 V off, where predicting no shift gives 0.29, though the three came out in the measured order. From the stack with no layer, which wasn't the check's zero, they were 0.20 V off. The measured values were interpolated or scaled from other doses, and the other elements and quantities are unchecked at this one. No measured shift was compared for W. No measured shift was compared for Yb.", "limits": "There is no silicon channel, gate metal or fixed charge, and the layer was put at the interface by hand. The potentials have no explicit long-range electrostatics. PET-MAD's energies favour large dipoles more than r²SCAN's do, so it probably exaggerates differences between layers. The slab's free faces can set its gap. The melt's height is fixed by an assumed volume for each oxide, which the added thickness mostly repeats.", "note": "This is one small glass. Its step scatters from glass to glass by 0.6 to 1.2 V, depending on the layer, so only the mean of many is a prediction. A state's shares are of its weight inside VASP's PAW spheres, and another division would give other shares.", "zero_of_the_shifts": "The blank only adds HfO₂ to HfO₂, which should shift nothing, yet its vacuum step lies 0.41 ± 0.05 V from that of the stack with no layer, for an unknown cause. So the zero of these shifts is unsure by about that much, and those from the blank were mostly more negative than the measured ones. This layer's mean shift is negative from the blank and positive from the stack with no layer, so the calculation doesn't show which way it moves a threshold.", "threshold_shift_of_all_cells_V": {"mean": -0.281, "standard_error": 0.092, "cells": 128, "mean_from_the_stack_with_no_layer": 0.129}, "r2SCAN": {"vacuum_step_hafnia_less_silica_eV": -1.589, "slab_gap_eV": 2.945, "highest_filled_state_shares": {"O": 0.92, "Si": 0.0, "Hf": 0.01, "W": 0.02, "Yb": 0.06}, "lowest_empty_state_shares": {"O": 0.22, "Si": 0.0, "Hf": 0.02, "W": 0.74, "Yb": 0.01}, "threshold_shift_V": -0.435, "largest_force_left_eV_per_angstrom": 0.527, "dopants": {"W": {"effective_coordination_number": 4.47, "oxygen_bond_angstrom": 1.831, "share_of_its_oxygens_on_Si": 0.12, "share_of_its_oxygens_on_Hf": 0.5}, "Yb": {"effective_coordination_number": 5.44, "oxygen_bond_angstrom": 2.201, "share_of_its_oxygens_on_Si": 0.22, "share_of_its_oxygens_on_Hf": 0.56}}, "Si_O_Si_bridges": 43, "oxygens_on_one_Si": 10, "O_O_bonds": 0}, "structure_from_the_learned_potentials": {"cell_angstrom": [10.5, 10.5, 32.0], "elements": "O Si Si Si O O O Si O O O O O O O Si O O Si Si O O Si O O Si O O Si O Si O Si O Si O O O Si O O O O O Si Si O O O Si O O O O Si O O Si O O O O O Si O Si O Si Si Si O O O O O Hf O Hf O O Hf Hf Hf Hf Hf O O O Hf O O O O Hf O Hf O O O O O O O O O O O O O Hf O Hf Hf O Hf Hf O O O O Hf Hf O O O Hf O O Hf O Hf Hf Hf O O O Hf O O O O Hf O O O O O W O O O Yb O O O O O W O W Yb Yb O Yb O W W Yb Yb O O O W O O O O O O O O O O", "tags": "111010100110101011000100100011101000011111101111011010101000010100111010111121111111212121222221221212221222122122211111211122211122221122122121111111111111111111111111111111111111111", "positions_angstrom": [[1.355, 6.188, 10.491], [5.94, 10.174, 10.089], [1.057, 8.975, 12.185], [6.634, 8.382, 7.633], [9.729, 1.364, 16.608], [3.826, 2.789, 8.948], [6.92, 0.966, 10.091], [9.465, 2.589, 8.4], [0.504, 2.255, 7.937], [8.54, 6.718, 13.245], [0.534, 8.666, 10.65], [0.215, 10.23, 7.894], [5.783, 9.376, 11.508], [9.564, 5.928, 6.213], [4.455, 0.36, 9.896], [0.152, 10.073, 6.259], [7.838, 10.157, 19.352], [7.347, 3.369, 11.156], [8.408, 1.641, 5.964], [4.251, 2.934, 7.408], [5.741, 6.997, 7.634], [5.627, 1.013, 12.988], [5.97, 5.375, 7.555], [7.142, 5.053, 6.492], [6.95, 6.116, 11.234], [5.689, 0.572, 6.226], [8.088, 7.968, 7.089], [10.138, 7.206, 8.524], [3.828, 0.946, 16.67], [1.707, 7.555, 12.686], [6.472, 4.675, 10.613], [8.391, 1.663, 7.598], [3.956, 3.877, 12.162], [6.766, 9.087, 9.075], [2.854, 0.858, 6.271], [1.548, 0.157, 5.599], [4.211, 0.313, 5.556], [1.812, 1.156, 10.003], [0.144, 7.18, 10.038], [9.904, 6.39, 15.455], [4.966, 4.525, 11.088], [10.164, 9.464, 13.07], [2.769, 4.978, 12.296], [4.683, 4.481, 7.109], [8.647, 9.827, 12.556], [5.867, 9.943, 13.027], [10.465, 2.05, 14.258], [9.302, 2.235, 9.956], [3.076, 2.492, 6.346], [9.63, 5.76, 13.943], [4.6, 3.717, 13.609], [6.43, 4.784, 8.991], [9.412, 6.472, 10.792], [9.149, 4.119, 8.004], [8.204, 7.017, 11.677], [2.651, 0.53, 7.882], [2.025, 10.147, 12.62], [9.586, 7.378, 6.99], [9.504, 0.503, 5.565], [8.792, 3.213, 5.565], [6.974, 1.133, 5.375], [3.472, 2.45, 11.497], [6.045, 9.573, 6.72], [3.42, 1.646, 10.077], [5.433, 1.809, 7.262], [8.686, 4.574, 6.51], [8.594, 0.878, 12.017], [7.992, 1.882, 10.856], [1.604, 6.027, 12.108], [1.196, 0.878, 8.515], [8.958, 4.328, 14.28], [10.424, 8.464, 6.093], [8.334, 2.698, 22.982], [6.518, 8.122, 20.738], [1.346, 2.716, 22.848], [1.414, 6.529, 20.48], [10.08, 1.285, 24.81], [3.204, 9.133, 22.512], [2.944, 7.634, 21.142], [6.513, 2.776, 20.969], [3.044, 4.043, 22.363], [4.772, 6.625, 21.146], [9.961, 8.989, 22.459], [6.628, 9.229, 22.581], [6.58, 5.064, 26.198], [1.325, 8.354, 23.014], [4.832, 9.016, 26.563], [4.743, 2.676, 22.944], [4.832, 7.648, 25.092], [0.943, 5.058, 19.182], [3.076, 3.813, 24.612], [6.58, 6.532, 24.804], [10.084, 3.813, 24.616], [10.08, 5.062, 26.201], [3.078, 1.284, 24.807], [10.061, 4.002, 22.553], [4.827, 3.766, 26.563], [1.333, 9.012, 26.564], [8.363, 10.288, 22.791], [10.079, 6.532, 24.808], [6.497, 0.281, 21.259], [1.332, 3.766, 26.575], [1.329, 0.955, 26.625], [8.33, 0.959, 26.624], [9.875, 3.862, 16.768], [8.326, 6.21, 26.622], [6.587, 3.811, 24.615], [4.831, 0.957, 26.617], [4.904, 7.825, 22.889], [4.831, 2.398, 25.092], [6.588, 9.061, 24.609], [1.291, 1.474, 20.84], [1.33, 7.647, 25.09], [1.329, 6.209, 26.622], [8.331, 7.649, 25.09], [10.093, 3.632, 18.816], [1.17, 5.241, 22.122], [2.689, 0.464, 21.914], [10.204, 7.538, 20.929], [3.188, 2.672, 20.784], [10.08, 10.309, 26.196], [4.657, 1.246, 21.522], [4.392, 9.596, 20.535], [7.496, 7.708, 15.836], [3.082, 6.533, 24.808], [6.582, 10.312, 26.194], [10.082, 9.062, 24.608], [10.354, 0.147, 21.298], [6.608, 4.123, 22.446], [8.272, 7.803, 22.874], [1.329, 2.4, 25.099], [8.332, 2.402, 25.097], [3.079, 10.309, 26.194], [8.335, 3.767, 26.574], [4.872, 10.374, 23.011], [10.059, 2.843, 20.886], [3.079, 5.061, 26.199], [6.584, 1.283, 24.805], [5.148, 4.527, 17.964], [4.832, 6.209, 26.625], [8.334, 9.016, 26.566], [5.98, 9.098, 15.924], [3.079, 9.061, 24.607], [8.414, 5.152, 22.263], [7.754, 10.131, 16.647], [3.265, 5.204, 20.576], [0.387, 5.432, 13.023], [8.787, 0.369, 17.852], [8.441, 2.085, 18.734], [7.479, 5.166, 16.947], [3.343, 10.012, 17.346], [8.219, 6.64, 20.627], [5.808, 8.986, 17.985], [5.398, 1.054, 19.184], [7.583, 2.323, 15.25], [1.106, 9.728, 16.182], [3.192, 1.263, 15.192], [1.62, 9.495, 17.943], [1.656, 7.837, 18.544], [9.284, 2.824, 15.347], [1.422, 0.451, 14.433], [6.82, 3.762, 19.102], [8.262, 8.636, 11.496], [2.862, 3.707, 18.816], [5.054, 9.147, 14.166], [8.504, 6.557, 16.706], [4.411, 6.12, 17.494], [5.428, 2.161, 14.602], [8.4, 1.305, 21.309], [7.438, 9.724, 13.654], [4.51, 6.984, 19.016], [2.786, 5.53, 17.277], [5.882, 9.875, 19.526], [5.376, 0.586, 16.224], [1.172, 2.398, 18.978], [6.337, 5.376, 20.62], [10.166, 9.822, 18.262], [8.821, 7.224, 18.294], [4.789, 5.18, 22.641], [1.827, 10.499, 19.412], [8.611, 4.786, 19.472], [4.919, 7.248, 16.189], [3.662, 2.254, 17.546]]}, "structure_after_r2SCAN": {"cell_angstrom": [10.5, 10.5, 32.0], "elements": "O Si Si Si O O O Si O O O O O O O Si O O Si Si O O Si O O Si O O Si O Si O Si O Si O O O Si O O O O O Si Si O O O Si O O O O Si O O Si O O O O O Si O Si O Si Si Si O O O O O Hf O Hf O O Hf Hf Hf Hf Hf O O O Hf O O O O Hf O Hf O O O O O O O O O O O O O Hf O Hf Hf O Hf Hf O O O O Hf Hf O O O Hf O O Hf O Hf Hf Hf O O O Hf O O O O Hf O O O O O W O O O Yb O O O O O W O W Yb Yb O Yb O W W Yb Yb O O O W O O O O O O O O O O", "tags": "111010100110101011000100100011101000011111101111011010101000010100111010111121111111212121222221221212221222122122211111211122211122221122122121111111111111111111111111111111111111111", "positions_angstrom": [[1.3, 6.04, 10.501], [5.934, 10.152, 10.083], [1.013, 8.801, 12.225], [6.634, 8.382, 7.633], [9.499, 1.158, 16.639], [3.826, 2.789, 8.948], [6.898, 0.954, 10.095], [9.465, 2.589, 8.4], [0.504, 2.255, 7.937], [8.535, 6.578, 13.221], [0.539, 8.544, 10.674], [0.215, 10.23, 7.894], [5.779, 9.335, 11.485], [9.564, 5.928, 6.213], [4.451, 0.324, 9.855], [0.152, 10.073, 6.259], [7.608, 9.878, 19.336], [7.354, 3.337, 11.141], [8.408, 1.641, 5.964], [4.251, 2.934, 7.408], [5.741, 6.997, 7.634], [5.501, 0.839, 13.105], [5.97, 5.375, 7.555], [7.142, 5.053, 6.492], [6.911, 6.075, 11.226], [5.689, 0.572, 6.226], [8.088, 7.968, 7.089], [10.138, 7.206, 8.524], [3.602, 0.586, 16.729], [1.518, 7.338, 12.754], [6.453, 4.63, 10.614], [8.391, 1.663, 7.598], [3.936, 3.781, 12.188], [6.766, 9.087, 9.075], [2.854, 0.858, 6.271], [1.548, 0.157, 5.599], [4.211, 0.313, 5.556], [1.812, 1.14, 10.002], [0.127, 7.078, 10.034], [9.76, 6.1, 15.472], [4.969, 4.458, 11.152], [10.12, 9.37, 13.078], [2.712, 4.842, 12.309], [4.683, 4.481, 7.109], [8.616, 9.75, 12.523], [5.843, 9.788, 13.042], [10.234, 1.827, 14.301], [9.304, 2.206, 9.95], [3.076, 2.492, 6.346], [9.529, 5.531, 13.935], [4.499, 3.578, 13.666], [6.43, 4.784, 8.991], [9.376, 6.371, 10.759], [9.149, 4.119, 8.004], [8.191, 6.93, 11.666], [2.651, 0.53, 7.882], [2.004, 9.933, 12.708], [9.586, 7.378, 6.99], [9.504, 0.503, 5.565], [8.792, 3.213, 5.565], [6.974, 1.133, 5.375], [3.503, 2.364, 11.488], [6.045, 9.573, 6.72], [3.427, 1.611, 10.051], [5.433, 1.809, 7.262], [8.686, 4.574, 6.51], [8.582, 0.799, 11.981], [7.996, 1.846, 10.848], [1.492, 5.824, 12.127], [1.196, 0.878, 8.515], [8.761, 4.124, 14.259], [10.424, 8.464, 6.093], [8.1, 2.382, 22.97], [6.301, 7.824, 20.728], [1.103, 2.394, 22.844], [1.18, 6.214, 20.483], [9.835, 0.979, 24.781], [2.964, 8.818, 22.496], [2.702, 7.288, 21.169], [6.302, 2.474, 20.974], [2.797, 3.731, 22.356], [4.523, 6.295, 21.149], [9.726, 8.674, 22.448], [6.386, 8.912, 22.568], [6.335, 4.758, 26.17], [1.084, 8.047, 23.005], [4.586, 8.71, 26.534], [4.51, 2.352, 22.932], [4.586, 7.342, 25.064], [0.723, 4.715, 19.189], [2.831, 3.508, 24.584], [6.335, 6.226, 24.775], [9.838, 3.507, 24.587], [9.834, 4.756, 26.173], [2.833, 0.978, 24.779], [9.815, 3.684, 22.544], [4.582, 3.461, 26.535], [1.088, 8.707, 26.536], [8.12, 9.958, 22.753], [9.834, 6.226, 24.78], [6.241, -0.031, 21.269], [1.087, 3.46, 26.547], [1.084, 0.649, 26.596], [8.085, 0.653, 26.595], [9.514, 3.69, 16.818], [8.081, 5.905, 26.594], [6.342, 3.505, 24.587], [4.586, 0.651, 26.588], [4.666, 7.51, 22.872], [4.586, 2.092, 25.063], [6.342, 8.755, 24.581], [1.059, 1.156, 20.848], [1.084, 7.341, 25.061], [1.084, 5.903, 26.594], [8.086, 7.344, 25.062], [9.856, 3.323, 18.847], [0.932, 4.902, 22.118], [2.46, 0.145, 21.902], [9.979, 7.201, 20.95], [2.947, 2.357, 20.791], [9.835, 10.004, 26.167], [4.407, 0.93, 21.536], [4.143, 9.236, 20.534], [7.358, 7.416, 15.839], [2.837, 6.227, 24.779], [6.337, 10.007, 26.166], [9.837, 8.756, 24.58], [10.131, -0.159, 21.322], [6.371, 3.813, 22.441], [8.034, 7.49, 22.861], [1.084, 2.094, 25.07], [8.087, 2.096, 25.068], [2.834, 10.003, 26.166], [8.09, 3.461, 26.545], [4.625, 10.05, 22.998], [9.822, 2.517, 20.883], [2.834, 4.756, 26.171], [6.339, 0.978, 24.776], [4.862, 4.139, 18.019], [4.587, 5.903, 26.597], [8.088, 8.71, 26.537], [5.805, 8.766, 15.94], [2.834, 8.755, 24.579], [8.187, 4.831, 22.273], [7.542, 9.852, 16.611], [3.024, 4.886, 20.576], [0.283, 5.155, 13.016], [8.565, 0.087, 17.843], [8.196, 1.807, 18.763], [7.11, 4.945, 17.023], [3.129, 9.654, 17.403], [7.989, 6.328, 20.66], [5.619, 8.642, 17.984], [5.146, 0.726, 19.192], [7.312, 2.113, 15.287], [0.91, 9.426, 16.203], [2.95, 0.964, 15.266], [1.385, 9.153, 17.978], [1.416, 7.476, 18.587], [9.017, 2.617, 15.358], [1.178, 0.169, 14.464], [6.608, 3.486, 19.113], [8.264, 8.544, 11.477], [2.629, 3.401, 18.821], [5.074, 8.853, 14.108], [8.318, 6.21, 16.721], [4.239, 5.786, 17.484], [5.108, 1.944, 14.705], [8.153, 0.989, 21.286], [7.425, 9.635, 13.618], [4.311, 6.653, 19.022], [2.59, 5.229, 17.265], [5.646, 9.541, 19.536], [5.138, 0.237, 16.252], [0.937, 2.082, 18.993], [6.109, 5.072, 20.648], [9.946, 9.52, 18.251], [8.647, 6.893, 18.305], [4.536, 4.854, 22.63], [1.591, 10.165, 19.445], [8.407, 4.488, 19.519], [4.746, 6.933, 16.175], [3.41, 1.898, 17.598]]}, "run_times": ["melt and quench of 2 cells with the learned potential PET-MAD, 64 runs (183 atoms): 2,363 to 5,221 s each on 4 vCPUs (AMD EPYC, Intel Xeon).", "r²SCAN relaxation in VASP, 128 runs (183 atoms): 1,918 to 6,652 s each on 16 vCPUs (AMD EPYC, Intel Xeon).", "HSE06 single point in VASP, 4 runs (183 atoms): 1,917 to 3,871 s each on 16 vCPUs (AMD EPYC)."]}